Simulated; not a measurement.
{"formula": "AgMn4S8", "space_group": "F-43m", "property": "relaxed structure and formation energy", "method": {"name": "r²SCAN", "program": "dft", "known_error": "On magnetic metals in our tests, it missed measured formation enthalpies by 0.08 eV per atom and volumes by 2% on average. Its competing phases and elements may have used any of our builds. Put on one zero, their energies agreed within 0.13 meV per atom in nine of ten, but about one magnetic run in fifty ended in another state."}, "notes": ["A learned potential took the relaxation's first steps, and DFT finished it. No distortion of lower symmetry was looked for, except any that an order of spins or orbitals brings, so the crystal may be unstable against one.", "The hull is built from a list of measured and predicted phases of these elements, in the same method. Most of those were relaxed by a learned potential and then loosely by DFT, which in a few left the potential's cell as it was.", "In our tests the cohesive energies of 22 transition metals missed by 0.4 eV per atom on average, and a compound carries its elements' errors in proportion.", "The states at the Fermi level are averaged over about 0.1 eV.", "A label such as S1 counts that element's sites, in the structure's order.", "The formation energy is relative to fcc Ag, antiferromagnetic δ-Mn (lower in r²SCAN than its usual form) and orthorhombic S₈.", "Our list of phases has no other structure of this formula, so none was compared.", "Without a U, r²SCAN can turn an insulating sulfide or selenide with moments into a metal, as r²SCAN did GaV₄S₈ in our tests, though most such metals had no gap in HSE06 either.", "r²SCAN can give a metal moments that are too large, or that the real one lacks, and can choose the wrong order."], "values": {"formation_energy_eV_per_atom": -0.716, "energy_above_hull_meV_per_atom": 20, "cohesive_energy_eV_per_atom": 3.75, "band_gap_eV": 0.0, "states_at_fermi_level_per_eV_per_atom": 0.33, "unenhanced_sommerfeld_coefficient_mJ_per_K2_per_mol_of_atoms": 0.78, "density_g_per_cm3": 3.91, "volume_Å3_per_atom": 19.08, "magnetic_order": "ferromagnetic", "kind_of_order_is_decided_in_this_method": true, "net_moment_μB_per_formula_unit": 13.0, "dimensions_of_bonding": 3, "is_polar": false, "nearest_neighbours_Å": {"Mn–S": 2.37, "Ag–S": 2.41}, "neighbours": {"Ag": "4 S at 2.41 Å [AgS₄ tetrahedron]", "Mn": "6 S (3 at 2.37 and 3 at 2.40 Å) [MnS₆ octahedron, angles 81 to 96°]", "S1": "3 Mn at 2.40 Å and 1 Ag at 2.41 Å", "S2": "3 Mn at 2.37 Å"}, "shortest_distances_of_other_pairs_Å": {"Mn–Mn": 3.42}, "lowest_mixture_of_other_formulas": [{"formula": "AgMn2S4", "space_group": "Fd-3m", "share_of_atoms": 0.538, "formation_energy_eV_per_atom": -0.697, "structure_is_by_analogy": true}, {"formula": "MnS2", "space_group": "P-3m1", "share_of_atoms": 0.462, "formation_energy_eV_per_atom": -0.782, "structure_is_by_analogy": true}], "energy_above_that_mixture_meV_per_atom": 20}, "structure": {"cell": {"a": 9.974}, "sites": [["Ag", "4a", 0, 0, 0], ["Mn", "16e", 0.3788, 0.3788, 0.3788], ["S", "16e", 0.1393, 0.1393, 0.1393], ["S", "16e", 0.6163, 0.6163, 0.6163]], "relaxed_in": "r²SCAN", "before_relaxation": {"source": "a calculated one from the Alexandria database", "space_group": "F-43m", "cell": {"a": 9.909}, "sites": [["Ag", "4a", 0, 0, 0], ["Mn", "16e", 0.3782, 0.3782, 0.3782], ["S", "16e", 0.1405, 0.1405, 0.1405], ["S", "16e", 0.614, 0.614, 0.614]]}}, "notes_on_the_results": {"notes": ["Through its 4 S, Ag shares corners with 12 Mn. Through its 6 S, Mn shares edges with 6 Mn, and corners with 3 Ag.", "The relaxed crystal is itself among the listed phases, one from Alexandria."]}, "run_times": {"relaxation_and_ground_state": ["The learned potential PET-OMat, first guess at the structure, which DFT may not use (13 atoms): 10 s on 4 vCPUs (AMD EPYC).", "r²SCAN single point, 5 runs (spin-polarised): from 16 s (13 atoms, 4×4×4 k-mesh) to 45 s (26 atoms, 36 k-points) on 4 vCPUs (AMD EPYC), summing to 2.2 min.", "r²SCAN single point, 7 runs (spin-polarised): from 10 s (26 atoms, 108 k-points, light settings) to 35 s (26 atoms, 216 k-points) on 16 vCPUs (AMD EPYC), summing to 2.2 min.", "r²SCAN relaxation, 4 runs (spin-polarised): from 14 s (13 atoms, 6×6×6 k-mesh, 5 steps) to 47 s (26 atoms, 96 k-points, 5 steps) on 16 vCPUs (AMD EPYC), summing to 2.2 min.", "r²SCAN single point with band energies, 2 runs (13 atoms, 432 k-points, spin-polarised): 9 s (bands at 2 k-points) and 15 s (bands at 45 k-points) on 16 vCPUs (AMD EPYC).", "Together these used 86 vCPU-minutes."]}}